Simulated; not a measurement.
{"formula": "SrVO3", "space_group": "Pm-3m", "property": "magnetic ground state among collinear orders", "method": {"name": "r²SCAN+U (U = 1 eV on V)", "program": "dft", "known_error": "On oxides and halides with a U in our tests, it told rightly whether a magnet has a net moment or is an antiferromagnet in 158 of 184, missed measured ordered moments by 0.3 μB on average, and gave an order to 10 of 11 that really have none. Its competing phases and elements may have used any of our builds. Put on one zero, their energies agreed within 0.13 meV per atom in nine of ten, but about one magnetic run in fifty ended in another state."}, "notes": ["The moments are spins alone, and a site's is that within a sphere whose radius is about 0.4 of its atom's shortest bond.", "The polarisation is averaged over about 0.1 eV.", "A real form can lie above another if it is made at high pressure or temperature. DFT can also misrank two forms, as r²SCAN puts rutile above anatase, and hcp Co above bcc.", "A U can give moments to a compound with one d electron that really has none, as it does the metal SrVO₃, and VO₂, whose ions really pair."], "caution": "Some of these results are doubtful; see the notes after them.", "values": {"magnetic_order": "ferromagnetic", "kind_of_order_is_decided_in_this_method": true, "net_moment_μB_per_formula_unit": 1.0, "magnetisation_T": 0.21, "site_moments_μB": {"V": 0.87, "O": -0.04}, "spin_polarisation_at_fermi_level_percent": 100, "whole_band_gap_of_the_insulating_spin_eV": 2.51, "list_of_orders": [{"order": "parallel spins", "energy_meV_per_magnetic_atom": 0}, {"order": "spins opposed in 1/6 of the V–V pairs at 3.84 Å", "energy_meV_per_magnetic_atom": 26}, {"order": "spins opposed in 1/3 of the V–V pairs at 3.84 Å", "energy_meV_per_magnetic_atom": 44}, {"order": "spins opposed in 2/3 of the V–V pairs at 3.84 Å (0.7 μB on V)", "energy_meV_per_magnetic_atom": 65}, {"order": "spins opposed in all of the V–V pairs at 3.84 Å (0.6 μB on V)", "energy_meV_per_magnetic_atom": 141}]}, "structure": {"cell": {"a": 3.844}, "sites": [["Sr", "1a", 0, 0, 0], ["V", "1b", 0.5, 0.5, 0.5], ["O", "3c", 0, 0.5, 0.5]], "relaxed_in": "r²SCAN+U (U = 1 eV on V)", "starting_structure": "a measured one from the Crystallography Open Database"}, "measured": ["Measurements find no magnetic order (quoted by Varignon et al., Nature Communications, 2019)."], "ground_state": {"method": "r²SCAN+U", "program": "dft", "energy_above_hull_meV_per_atom": 12}, "notes_on_the_results": {"notes": ["By their coarse meshes of k-points, the list's energies can be several meV off.", "The crystal lies 12 meV per atom above another structure of this formula, one built by analogy with a form of CaVO₃, in space group Cmmm.", "The pairs that O bridges at over 140° are V–O–V at 3.84 Å (180°).", "This is the lowest state found from six collinear starts. The list's distances and energies, per V, are from rougher runs with fewer k-points, on the structure relaxed from parallel spins. With the two compared states relaxed and with the full k-points, the best other state of short period (spins opposed in 1/3 of the pairs at 3.84 Å) lies 26 meV per V higher. An order that turns over less often, as with two layers up and two down, or unevenly, as with one spin in four, lies closer to parallel spins, at +23 meV per V with the full k-points, but isn't counted as the best other state. The list leaves out the state without moments, which lies at +167.", "The best other state, which lay at +44 meV per V in the rougher runs, has relaxed into a structure that differs from the ground state's by a strain of up to 1.7%. A start with parallel spins that is relaxed from there reaches no clearly lower form.", "The V ions lie on a symmetry axis and, by a rough count from the net moment, may have their d level partly filled, and no run started from a Jahn–Teller distortion that alternates from ion to ion. So r²SCAN+U could have missed a gap that needs such a distortion, or an order of the orbitals or charges.", "The electrons with a U may settle in several states, and this is the lowest that a search found in this cell.", "It is a half-metal, with its gap in the minority spin.", "The crystal comes out as a metal with its U, which suits insulators: a U favours moments, and an order of charges or orbitals that would open a gap can be missed."]}}